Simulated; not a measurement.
{"film": "amorphous In–Ga oxide (In:Ga = 1:1)", "defect": "an oxygen vacancy", "method": "Plane-wave PAW DFT in VASP 6.6.1, with the potentials In_d, Ga_d_GW, Zn, O and H, at 450 eV, in a periodic amorphous cell of about 72 metal atoms, made self-consistent at the one k-point (¼, ¼, ¼). Each run begins with a rough one in PBEsol, which in a charged cell gives a BRMIX warning, as it starts from neutral atoms. Every run is a single point at a structure that r²SCAN relaxed in our DFT code, in a cell that a learned potential had quenched. A defect's structure is a minimum from a search about one site. It needn't be the lowest there, nor its charge the stable one. The cell has one defect for about 100 O, and a uniform background cancels any charge. Its O are matched to the perfect film's by the least movement, which also names any vacant site, and a distance from the defect is from the nearest of that site and its H. r²SCAN and LAK are meta-GGAs, and HSE06 is a screened hybrid. A shift is a core electron's binding energy, as XPS sees it, less its element's mean in the perfect cell. An initial-state shift has no hole, and is that of the depth of r²SCAN's 1s level, for the metals too. A shift with the hole comes from the cost in total energy of taking an electron from one atom's O 1s, In 3d, Ga 2p or Zn 2p shell and out of the cell, while the valence electrons relax, without spin, and the atoms and the other core electrons are held. That cost less the 1s level's depth is set against its mean over eight O, or two atoms of that metal, drawn at random from the perfect cell, and the difference is added to the initial-state shift. A defect's cell is aligned with the perfect one on the levels of the half of the atoms that lie furthest from the defect. The atoms described are any hydroxyl's O, the nearest metal to any H on metal and, where electrons are trapped, the nearby metal or pair of metals whose spheres gain most s electrons in r²SCAN. Beside an H, those must also match the metals that hold the electrons in our DFT code. If that leaves no O or no metal, the most changed one is added, which is that within 4 Å whose 1s level the defect moves most, up or down. In, Ga and Zn count as bonded to O within 2.65, 2.35 and 2.5 Å, and to H within 2.45, 2.2 and 2.25, and H to O within 1.3.", "film's_making": "The film is modelled by 8 cubic, periodic and stoichiometric cells of 180 atoms, with no surface and no hydrogen of their own. A learned potential cooled each from a melt, at 10 K/ps from 1,900 to 700 K, at no pressure. r²SCAN relaxed the cells to zero pressure, though a cube keeps a shear stress of about 1 GPa, and aged them: it put a vacancy (neutral, and +2) or a proton at each O, or a hydride beside each metal atom, relaxed, undid that and relaxed again, and kept any form that was over 0.04 eV lower with no O–O or metal–metal bond. A wider search can still find lower ones. A sputtered or ALD film isn't made so, and its structure may differ.", "known_errors": "An initial-state shift can have the wrong sign beside a defect: in our first 450 or so defects, r²SCAN's hole added 0.4 to 1.0 eV at a hydroxyl, and took 0.3 to 1.0 eV from a metal with trapped electrons, 0.2 ± 0.1 from a hydride's metal and 0.1 ± 0.2 from an O beside a vacancy. Beside a charged defect that was alone, with no free carriers, the shifts would be roughly 0.2 eV higher for each positive charge and lower for each negative one, which can be 100% of them, and that isn't added. The few drawn atoms leave the zero of the shifts with a hole unsure by about 0.04 eV, or 8% of a shift of 0.5 eV. In five defects' cells, a cutoff of 600 eV or four k-points moved r²SCAN's shifts by at most 0.01 eV, or 2% of their mean size. Between gases, such shifts were within about 5% of those of PySCF with all electrons, though each metal had only two or three gases. No larger cell was tried, and no second code has repeated a film.", "lab_check": "Against hydroxyls' measured O 1s shifts in eight crystalline hydroxides and oxyhydroxides, r²SCAN's were 14% (0.16 eV) off on average, mostly too small, which passes our bar of 25%. LAK's and HSE06's were 12% off. In amorphous InGaZnO₄, ZnGa₂O₄ and ZnAl₂O₄, seven separations of O 1s from a metal's line, less the same in that metal's own oxide, were 92% (0.23 eV) off in r²SCAN, which misses that bar, though the sources themselves scatter by 0.1 to 0.3 eV. The shifts of metal–metal bonds in GaSe and InSe had the right sign and were 33% too small, but are too few for a test. No shift at a vacancy or a hydride was checked.", "series": "XPS shifts: oxygen vacancies in amorphous In–Ga oxide (In:Ga = 1:1)", "cell": {"name": "cell 7, site 133", "atoms_with_no_defect": "In36 Ga36 O108", "side_Å": 13.26, "film's_density_g/cm³": 6.02}, "charge": "+2", "metals_about_the_vacant_site_in_the_perfect_film": "In3Ga", "atoms_within_4_Å_of_the_defect_or_described_below,_by_their_numbers_in_this_cell,_xyz_in_Å": "the vacant site: 0.00 0.00 0.00; In 28: 1.82 -0.43 -0.90; O 177: 1.39 -0.61 1.51; Ga 70: 0.20 0.61 2.09; In 34: -2.12 -0.84 0.12; O 172: -1.18 -1.04 -1.78; O 169: 1.57 1.71 -0.84; O 89: -0.29 2.19 1.26; O 102: -1.40 -0.33 2.17; In 35: -0.35 2.46 -0.79; O 129: -2.15 1.24 -0.80; O 145: 1.69 -2.40 -0.33; O 154: -1.48 -2.86 0.16; Ga 69: 0.28 -3.36 0.35; O 150: 1.66 0.00 -2.98; In 7: -1.79 0.51 -3.03; O 156: 3.74 0.04 -0.22; O 115: -0.56 2.26 -2.96; O 140: 0.74 1.50 3.59; In 17: -1.08 -3.06 -2.31", "atoms": [{"line": "O 1s of atom 172", "is": "the most changed O within 4 Å", "neighbours_(and_how_many_O_each_metal_has)": "In at 2.08 Å (5 O), In at 2.10 Å (6 O), In at 2.13 Å (5 O)", "from_the_defect_Å": 2.38, "in_the_perfect_film": "In at 2.03 Å (5 O), In at 2.04 Å (6 O), In at 2.10 Å (6 O)", "moved_from_there_Å": 0.66, "initial-state_shift_in_r²SCAN_eV": 0.19, "of_which_the_change_from_the_perfect_film_eV": 0.91, "shift_with_the_hole_eV": {"r²SCAN": -0.1, "LAK": -0.1, "HSE06": -0.09}}, {"line": "In 3d of atom 34", "is": "the most changed metal within 4 Å", "neighbours": "O at 2.01, 2.12, 2.13, 2.23 and 2.27 Å; nearest metal Ga at 3.37 Å", "from_the_defect_Å": 2.29, "in_the_perfect_film": "O at 2.05, 2.10, 2.14, 2.20, 2.25 and 2.43 Å; nearest metal Ga at 3.13 Å", "moved_from_there_Å": 0.18, "initial-state_shift_in_r²SCAN_eV": 0.38, "of_which_the_change_from_the_perfect_film_eV": 0.78, "shift_with_the_hole_eV": {"r²SCAN": 0.31, "LAK": 0.31, "HSE06": 0.34}}], "other_atoms_within_4_Å": {"columns": "the atom (and its neighbours), its distance from the defect in Å, its initial-state shift in r²SCAN, and the change in that from the perfect film, in eV", "rows": ["In 28 (5 O) 2.08 0.43 0.55", "O 177 (In2Ga, was InGa2) 2.14 0.26 0.11", "Ga 70 (4 O, was 5 O) 2.18 0.07 0.29", "O 169 (In4) 2.47 0.27 0.62", "O 89 (InGa2) 2.54 0.27 0.46", "O 102 (InGa2, was In2Ga2) 2.60 0.67 0.49", "In 35 (5 O, was 6 O) 2.60 0.14 0.45", "O 129 (In3Ga) 2.61 0.50 0.40", "O 145 (In2Ga) 2.95 0.26 0.43", "O 154 (In3Ga) 3.22 0.04 0.25", "Ga 69 (4 O) 3.39 0.20 0.18", "O 150 (In3) 3.41 -0.17 0.09", "In 7 (5 O) 3.56 0.30 0.32", "O 156 (In2Ga) 3.75 -0.20 0.04", "O 115 (In4) 3.77 0.35 0.18", "O 140 (InGa2) 3.96 0.36 0.35", "In 17 (6 O) 3.99 0.14 0.65"]}, "initial-state_shifts_in_r²SCAN_of_the_cell's_107_O": {"mean_change_from_the_perfect_film_of_the_12_within_4_Å_eV": 0.36, "greatest_eV": {"here": 1.14, "at_the_same_sites_in_the_perfect_film": 1.08}, "number_over_+0.8_eV": {"here": 2, "at_the_same_sites_in_the_perfect_film": 2}}, "rough_addition_to_the_shifts_beside_the_defect_if_it_were_alone,_with_no_background_or_free_carriers,_as_a_point_charge_in_the_film's_calculated_static_permittivity_eV": 0.39, "mean_seconds_for_one_hole_on_16_vCPUs,_with_the_last_two_starting_from_r²SCAN's_orbitals": {"the start in PBEsol": 256, "r²SCAN": 410, "LAK": 650, "HSE06": 2578}, "run_times": ["r²SCAN ground state, with core levels and field gradients, in VASP, 2 runs (179 to 180 atoms): 663 to 688 s each on 16 vCPUs (AMD EPYC).", "single points with a core hole in r²SCAN, then LAK, then HSE06, in VASP, 2 runs (179 atoms): 3,593 to 4,197 s each on 16 vCPUs (AMD EPYC).", "LAK ground state, with core levels and field gradients, in VASP (179 atoms): 1,193 s on 16 vCPUs (AMD EPYC).", "HSE06 ground state, with core levels and field gradients, in VASP (179 atoms): 4,124 s on 16 vCPUs (AMD EPYC)."]}